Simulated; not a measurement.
{"formula": "Sr2TaVO6", "space_group": "I4/m", "property": "altermagnetism and spin splitting", "method": {"name": "r²SCAN+U (U = 1 eV on V)", "program": "dft", "known_error": "Its classing of a given order agreed with a second analysis for all 137 antiferromagnets in our tests, so it is as sure as the calculated order and structure."}, "notes": ["The values leave out spin–orbit coupling.", "The remaining notes are on the crystal's structure and ground state.", "In our tests on oxides, the gap in r²SCAN with a U missed measured ones by 0.5 eV on average, and was about as often too wide as too narrow.", "r²SCAN+U can choose the wrong magnetic order, or give one to a crystal that really has none.", "With a U, an order of the d orbitals can distort a crystal far more than it really does."], "structure": {"cell": {"a": 5.548, "c": 8.092}, "sites": [["Sr", "4d", 0, 0.5, 0.25], ["Ta", "2a", 0, 0, 0], ["V", "2b", 0, 0, 0.5], ["O", "4e", 0, 0, 0.2447], ["O", "8h", 0.2141, 0.2861, 0]], "relaxed_in": "r²SCAN+U (U = 1 eV on V)", "starting_structure": "a calculated one from the Materials Project"}, "values": {"is_altermagnet": false, "largest_spin_moment_within_a_sphere_μB": 1.47}, "ground_state": {"method": "r²SCAN+U", "program": "dft", "energy_above_hull_meV_per_atom": 0, "magnetic_order": "antiferromagnetic"}, "notes_on_the_results": {"notes": ["In the calculated order, spins are parallel out to 5.55 Å, and opposed in all of the V–V pairs at 5.64 Å and in none at 7.85 Å. The real crystal's pattern can be another.", "It isn't an altermagnet, since a translation takes one spin's atoms to the other's, which makes the two spins' bands the same at every k-point. None of the orders that were searched is one.", "The remaining notes are on the crystal's structure and ground state.", "The crystal's relaxation began in space group I4/mmm with 10 atoms in the primitive cell, and didn't keep that symmetry."]}}